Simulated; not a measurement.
{"formula": "Nb2Pd3S8", "space_group": "Pbam", "property": "relaxed structure and formation energy", "method": {"name": "r²SCAN", "program": "dft", "known_error": "On compounds other than oxides and halides in our tests, it missed measured formation enthalpies by 0.06 eV per atom and volumes by 1.6% on average. Its competing phases and elements may have used any of our builds. Put on one zero, their energies agreed within 0.13 meV per atom in nine of ten, but about one magnetic run in fifty ended in another state."}, "notes": ["The hull is built from a list of measured and predicted phases of these elements, in the same method. Most of those were relaxed by a learned potential and then loosely by DFT, which in a few left the potential's cell as it was.", "In our tests the cohesive energies of 22 transition metals missed by 0.4 eV per atom on average, and a compound carries its elements' errors in proportion.", "A label such as Pd1 counts that element's sites, in the structure's order.", "The formation energy is relative to fcc Pd (ferromagnetic in r²SCAN, unlike the real metal; the moments lower that metal by about 10 meV per Pd atom), bcc Nb and orthorhombic S₈.", "Our list of phases has no other structure of this formula, so none was compared."], "values": {"formation_energy_eV_per_atom": -0.824, "energy_above_hull_meV_per_atom": 0, "cohesive_energy_eV_per_atom": 4.58, "band_gap_eV": 0.82, "gap_is_direct": false, "least_direct_gap_eV": 0.96, "density_g_per_cm3": 4.67, "volume_Å3_per_atom": 20.82, "magnetic_order": "none", "dimensions_of_bonding": 3, "is_polar": false, "nearest_neighbours_Å": {"Pd–S": 2.33, "Nb–S": 2.43}, "neighbours": {"Pd1": "4 S (2 at 2.33 and 2 at 2.34 Å) and 4 Nb at 3.27 Å [PdS₄ square, angles 81 to 99°]", "Pd2": "5 S (4 at 2.36 and 1 at 2.53 Å) and 2 Nb at 2.88 Å", "Nb": "6 S at 2.43 to 2.52 Å and 4 Pd (2 at 2.88 and 2 at 3.27 Å) [NbS₆ trigonal prism]", "S1": "2 Pd at 2.33 and 2.53 Å and 2 Nb at 2.52 Å", "S2": "1 Pd at 2.34 Å and 2 Nb at 2.50 Å", "S3 and S4": "2 Pd at 2.36 Å and 1 Nb at 2.43 to 2.44 Å"}, "shortest_distances_of_other_pairs_Å": {"Pd–Pd": 3.46, "Nb–Nb": 3.46}, "lowest_mixture_of_other_formulas": [{"formula": "Nb2PdS6", "space_group": "C2/m", "share_of_atoms": 0.692, "formation_energy_eV_per_atom": -0.958, "structure_is_from": "the Materials Project"}, {"formula": "PdS", "space_group": "P4_2/m", "share_of_atoms": 0.308, "formation_energy_eV_per_atom": -0.467, "structure_is_from": "the Materials Project"}], "energy_above_that_mixture_meV_per_atom": -17}, "structure": {"cell": {"a": 10.626, "b": 14.711, "c": 3.462}, "sites": [["Pd", "2a", 0, 0, 0], ["Pd", "4g", 0.1389, 0.2751, 0], ["Nb", "4h", 0.1984, 0.8779, 0.5], ["S", "4g", 0.033, 0.8434, 0], ["S", "4g", 0.2204, -0.0008, 0], ["S", "4h", 0.0722, 0.373, 0.5], ["S", "4h", 0.2354, 0.7146, 0.5]], "relaxed_in": "r²SCAN", "before_relaxation": {"source": "a calculated one from the Open Quantum Materials Database", "space_group": "Pbam", "cell": {"a": 10.521, "b": 14.715, "c": 3.484}, "sites": [["Pd", "2a", 0, 0, 0], ["Pd", "4g", 0.1272, 0.279, 0], ["Nb", "4h", 0.2058, 0.8818, 0.5], ["S", "4g", 0.0407, 0.8434, 0], ["S", "4g", 0.2243, 0.0036, 0], ["S", "4h", 0.0609, 0.3778, 0.5], ["S", "4h", 0.2456, 0.7181, 0.5]]}}, "notes_on_the_results": {"notes": ["DFT reaches this structure both by itself and after a learned potential has taken the relaxation's first steps. No distortion of lower symmetry was looked for, except any that an order of spins or orbitals brings, so the crystal may be unstable against one.", "Through its 4 S, Pd1 shares edges with 4 Nb, and corners with 2 Pd (Pd–S–Pd 125°). Through its 5 S, Pd2 shares edges with 2 Pd and 2 Nb, and corners with 1 Pd (Pd–S–Pd 125°) and 2 Nb. Through its 6 S, Nb shares edges with 4 Pd and 2 Nb, and corners with 2 Pd.", "The relaxed crystal is itself among the listed phases, one built by analogy with a form of Nb₂Pd₃Se₈.", "No moments survive from a start with parallel spins.", "The band gap is indirect, from the zone-boundary point k = (0, 0.5, 0) to the zone-boundary point k = (0, 0, 0.5). The least direct gap lies at a point near k = (0.08, 0, 0). Here k is in the reciprocal axes of the conventional cell.", "At its size, the gap in r²SCAN is typically 20 to 40% too narrow, by our tests, and can be under half the real one."]}, "run_times": {"relaxation_and_ground_state": ["The learned potential PET-MAD, first guess at the structure, which DFT may not use (26 atoms): 17 s on 4 vCPUs (AMD EPYC).", "r²SCAN single point, 2 runs (26 atoms, 20 k-points, spin-polarised): 25 to 57 s each on 4 vCPUs.", "r²SCAN single point, 3 runs (26 atoms): from 13 s (80 k-points) to 20 s (72 k-points) on 16 vCPUs, summing to 47 s.", "r²SCAN relaxation, 2 runs (26 atoms): 14 s (20 k-points, 7 steps) and 16 s (42 k-points, 6 steps) on 16 vCPUs (AMD EPYC).", "r²SCAN single point with band energies, 3 runs (26 atoms, 60 k-points): from 10 s (bands at 7 k-points) to 31 s (bands at 77 k-points) on 16 vCPUs (AMD EPYC), summing to 57 s.", "Together these used 42 vCPU-minutes."]}}